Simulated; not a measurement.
{"formula": "C10H2I2O2S2", "space_group": "P2_1/c", "property": "electric field gradients and quadrupole couplings", "method": {"name": "r²SCAN+rVV10", "program": "dft", "known_error": "In our tests on 74 crystals, 83 quadrupole couplings of various elements lay typically 10% from the measured ones, and within 25% four times in five, though small ones can be far off."}, "notes": ["The gradients are for atoms at rest. Vzz is the tensor's principal value of largest size. A coupling is the size of eQVzz/h, for the isotope's tabulated quadrupole moment Q (Stone, IAEA, INDC(NDS)-0833, 2021). A site's number counts its element's sites in the structure's order.", "Spin–orbit coupling is left out, which can move the gradients at and beside I. In our tests it moved some heavy elements' by next to nothing, and Bi's in Bi₂Se₃ by over half.", "Our tests had no ²H. Where water or a CH₃, NH₃ or NH₄ group turns, a measured coupling is an average, and can be far smaller."], "caution": "Some of these results are doubtful; see the notes after them.", "structure": {"cell": {"a": 4.109, "b": 6.634, "c": 21.345, "beta": 99.88}, "sites": [["C", "4e", 0.0635, 0.1608, 0.1267], ["C", "4e", 0.0704, 0.6839, 0.9703], ["C", "4e", 0.1131, 0.6442, 0.4339], ["C", "4e", 0.1376, 0.0409, 0.563], ["C", "4e", 0.2311, 0.6481, 0.0368], ["H", "4e", 0.2701, 0.5171, 0.4503], ["O", "4e", 0.4301, 0.7339, 0.5665], ["S", "4e", 0.2783, 0.1166, 0.6396], ["I", "4e", 0.0644, 0.5457, 0.6991]], "relaxed_in": "r²SCAN+rVV10", "starting_structure": "a measured one from the Crystallography Open Database"}, "values": {"sites": {"C1": {"Vzz_1e21_V_per_m2": 1.93, "asymmetry": 0.86}, "C2": {"Vzz_1e21_V_per_m2": 2.13, "asymmetry": 0.26}, "C3": {"Vzz_1e21_V_per_m2": 2.5, "asymmetry": 0.6}, "C4": {"Vzz_1e21_V_per_m2": -2.05, "asymmetry": 0.45}, "C5": {"Vzz_1e21_V_per_m2": 3.96, "asymmetry": 0.09}, "H": {"Vzz_1e21_V_per_m2": 2.73, "asymmetry": 0.05, "isotope": "2H", "quadrupole_coupling_size_MHz": 0.189, "highest_NQR_line_MHz": 0.144}, "O": {"Vzz_1e21_V_per_m2": -17.6, "asymmetry": 0.19, "isotope": "17O", "quadrupole_coupling_size_MHz": 10.9, "highest_NQR_line_MHz": 3.25}, "S": {"Vzz_1e21_V_per_m2": 16.5, "asymmetry": 0.42, "isotope": "33S", "quadrupole_coupling_size_MHz": 27.6, "highest_NQR_line_MHz": 14.2}, "I": {"Vzz_1e21_V_per_m2": 120, "asymmetry": 0.11, "Vzz_axis": "towards a neighbouring C", "isotope": "127I", "quadrupole_coupling_size_MHz": 1996, "highest_NQR_line_MHz": 597}}}, "ground_state": {"method": "r²SCAN+rVV10", "program": "dft", "energy_above_hull_meV_per_atom": 322, "magnetic_order": "none"}, "notes_on_the_results": {"notes": ["Among the atoms of I, Vzz lies along 2 different directions.", "By Löwdin's projections, I's p orbital along the axis of Vzz holds 1.04 electrons, and the two across it 1.93 each on average. These counts move charge from anions to cations, so they compare only between sites with like neighbours, and to about 0.03 electron. In our tests such counts followed large changes of a gradient, but not always those of about 10%.", "Where the asymmetry is near 1, Vzz's sign and axis say little.", "The remaining notes are on the crystal's structure and ground state.", "In our tests on crystals of molecules, so narrow a gap in r²SCAN+rVV10 was typically 25 to 40% narrower than HSE06's, which may itself be too narrow."]}, "run_times": {"this_property": ["r²SCAN+rVV10 single point with electric field gradients (36 atoms, 80 k-points): 11 s on 16 vCPUs (AMD EPYC).", "r²SCAN+rVV10 single point (36 atoms, 80 k-points): 19 s on 16 vCPUs (AMD EPYC).", "Together these used 8.0 vCPU-minutes."]}}